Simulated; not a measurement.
{"formula": "Ti12ZnSn3", "space_group": "Pmmm", "property": "magnetic ground state among collinear orders", "method": {"name": "r²SCAN", "program": "dft", "known_error": "On metals with no moment on V to Ni or in an f shell in our tests, it told rightly whether a magnet has a net moment or is an antiferromagnet in 4 of 7, gave moments to 7 of 18 that have no magnetic order, and made weak magnets' moments several times too large. Its competing phases and elements may have used any of our builds. Put on one zero, their energies agreed within 0.13 meV per atom in nine of ten, but about one magnetic run in fifty ended in another state."}, "notes": ["The moments are spins alone, and a site's is that within a sphere whose radius is about 0.4 of its atom's shortest bond.", "A label such as Ti1 counts that element's sites, in the structure's order.", "The values with spin–orbit coupling rest on a further run, with no atom moved and the spins started along c. All the others leave it out.", "The polarisation is averaged over about 0.1 eV.", "r²SCAN can give a metal moments that are too large, or that the real one lacks, and can choose the wrong order."], "caution": "Some of these results are doubtful; see the notes after them.", "values": {"magnetic_order": "ferrimagnetic", "kind_of_order_is_decided_in_this_method": false, "net_moment_μB_per_formula_unit": 2.01, "magnetisation_T": 0.083, "site_moments_μB": {"Ti1": [0.66, -0.37], "Ti2": [0.87, -0.64], "Ti3": 0.41, "Ti4": -0.5, "Ti5": [0.74, -0.25]}, "spin_polarisation_at_fermi_level_percent": 21, "with_spin_orbit": {"sizes_of_spin_moments_μB": {"Ti": {"from": 0.24, "to": 0.87}}, "net_spin_moment_μB_per_formula_unit": 1.98}, "without_it_on_the_same_k_points": {"sizes_of_spin_moments_μB": {"Ti": {"from": 0.25, "to": 0.87}}, "net_spin_moment_μB_per_formula_unit": 1.97}, "list_of_orders": [{"order": "spins opposed in none of the Ti1–Ti1 pairs at 2.54 Å and all of the Ti5–Ti5 pairs at 2.56 Å (0.5 to 0.8 μB on only 2/3 of the Ti)", "energy_meV_per_magnetic_atom": -8.7}, {"order": "spins opposed in all of the Ti3–Ti3 pairs at 2.46 Å, none of the Ti5–Ti5 pairs at 2.56 Å and none of the Ti3–Ti4 pairs at 2.65 Å (0.2 to 0.6 μB on only 5/6 of the Ti)", "energy_meV_per_magnetic_atom": -5.6}, {"order": "spins opposed in all of the Ti3–Ti3 pairs at 2.46 Å, none of the Ti5–Ti5 pairs at 2.56 Å and half of the Ti3–Ti4 pairs at 2.65 Å (0.2 to 0.8 μB on only 5/6 of the Ti)", "energy_meV_per_magnetic_atom": -4.7}, {"order": "parallel spins (0.3 to 0.7 μB on only 5/6 of the Ti)", "energy_meV_per_magnetic_atom": 0}]}, "structure": {"cell": {"a": 5.207, "b": 5.197, "c": 10.411}, "sites": [["Ti", "2i", 0.2582, 0, 0], ["Ti", "2j", 0.2507, 0, 0.5], ["Ti", "2r", 0, 0.5, 0.1175], ["Ti", "2r", 0, 0.5, 0.3716], ["Ti", "4v", 0.5, 0.2521, 0.2434], ["Zn", "1f", 0.5, 0.5, 0], ["Sn", "1h", 0.5, 0.5, 0.5], ["Sn", "2q", 0, 0, 0.2498]], "relaxed_in": "r²SCAN", "starting_structure": "a calculated one from the Alexandria database"}, "ground_state": {"method": "r²SCAN", "program": "dft", "energy_above_hull_meV_per_atom": 22}, "notes_on_the_results": {"notes": ["By their coarse meshes of k-points, the list's energies can be several meV off.", "The magnetic order is undecided, since the lowest states are too close to rank with confidence. One of them has a net moment of 3.7 μB per formula unit, and the values are for another. Spins are parallel out to 2.60 Å, and opposed in all of the Ti2–Ti2 pairs at 2.61 Å and in none of the Ti5–Ti5 pairs at 2.62 Å. That leaves out the Ti atoms with smaller moments.", "This is the lowest state found from 59 collinear starts. The list's distances and energies, per magnetic atom, are from rougher runs with fewer k-points, on the structure relaxed from parallel spins. The order that ends lowest has none of Ti3–Ti3 at 2.46 Å, none of Ti1–Ti1 at 2.54 Å, all of Ti5–Ti5 at 2.56 Å and all of Ti3–Ti4 at 2.65 Å opposed. With the two compared states relaxed and with the full k-points, this state lies 15.3 meV per magnetic atom below the state that parallel spins led to. The list leaves out further states, from −3.7 up. The atoms that count as magnetic here are 7/12 of the Ti.", "In its magnetic order, a distortion shifts atoms by up to 0.03 Å, which is averaged out in the structure that is given."]}}